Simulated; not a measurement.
{"formula": "BaAgScTe3", "space_group": "P2_1/m", "property": "band gap under pressure", "method": {"name": "r²SCAN+rVV10, from cells of slightly less and more volume with the shape and atoms relaxed, at 0 K", "program": "dft", "known_error": "In our tests of r²SCAN on nine mostly stiff crystals without moments, the gap's dE/d ln V was on average 1.0 eV from the measured one and its dE/dP 7 meV per GPa, though a soft crystal's error per GPa can be many times that."}, "notes": ["The slopes leave out spin–orbit coupling, which can change them.", "The remaining notes are on the crystal's structure and ground state.", "r²SCAN+rVV10 puts Cu's and Ag's filled d levels too high, so such a compound's gap is typically 0.6 to 1.1 eV too narrow, and can close.", "With spin–orbit coupling a gap in r²SCAN+rVV10 is usually too narrow, so it needn't be nearer the real one than the gap without."], "values": {"gap_slope_with_pressure_meV_per_GPa": -45.7, "gap_slope_with_log_volume_eV": 1.68, "least_direct_gap_slope_with_log_volume_eV": 1.04, "hydrostatic_bulk_modulus_GPa": 36.7}, "structure": {"cell": {"a": 8.789, "b": 4.396, "c": 10.037, "beta": 106.37}, "sites": [["Ag", "2e", 0.0779, 0.25, 0.0875], ["Ba", "2e", 0.2126, 0.25, 0.7603], ["Sc", "2e", 0.6805, 0.25, 0.6571], ["Te", "2e", 0.104, 0.25, 0.3727], ["Te", "2e", 0.549, 0.25, 0.3536], ["Te", "2e", 0.735, 0.25, 0.9583]], "relaxed_in": "r²SCAN+rVV10", "starting_structure": "a calculated one from the Alexandria database"}, "ground_state": {"method": "r²SCAN+rVV10", "program": "dft", "energy_above_hull_meV_per_atom": 0, "band_gap_eV": 0.57, "band_gap_with_spin_orbit_eV": 0.4, "magnetic_order": "none"}, "notes_on_the_results": {"notes": ["With 2% less and more volume (steps of 0.02 in ln V), and the shape and atoms relaxed, the pressure changes by +0.76 and −0.71 GPa, which is a bulk modulus of 36.7 GPa. Each 1% of volume changes a by 0.69%, b by 0.20% and c by 0.07%, and the angles too.", "The r²SCAN+rVV10 gap changes by −34 meV when squeezed and by +33 meV when stretched, so dE/d ln V is 1.68 eV and dE/dP is −45.7 meV per GPa.", "The least direct gap changes by −21 meV when squeezed and by +20 meV when stretched, so its dE/d ln V is 1.04 eV and its dE/dP is −28.3 meV per GPa."]}, "run_times": {"this_property": ["r²SCAN+rVV10 relaxation in a fixed cell, 9 runs (12 atoms, 120 k-points): from 10 s (3 steps) to 63 s (5 steps) on 16 vCPUs, summing to 3.1 min.", "r²SCAN+rVV10 single point with band energies, 3 runs (12 atoms, 60 k-points, bands at 35 k-points): 5 to 24 s each on 16 vCPUs, summing to 39 s.", "Together these used 61 vCPU-minutes."]}}